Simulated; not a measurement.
{"series": "Sn through sheets with O in place of one chalcogen of the upper face", "what_changes": "the sheet", "about": "These values are gathered from the members' own records, and the series may have further members that aren't given here. A pair of members is compared in the methods that have both. The methods disagree on it if two put it in opposite orders, each by more than any stated margin, and it's otherwise too close to tell if one is within that margin. Signs are counted likewise. A percentage is null where the mean size is within the margin. Agreement between methods doesn't show that they're right.", "quantities": [{"quantity": "the barrier for one neutral atom to pass through, from where it lands on the upper face (0 where it falls into the opening; a low one can hide a deep trap, as it leaves out the energy to get away), in eV", "methods_and_checks": ["Plane-wave PAW DFT in our DFT code, on a neutral, free-standing sheet. r²SCAN+rVV10 (in TaS₂ and NbS₂, rev-vdW-DF2) relaxed the minima and paths, which the learned potential PET-MAD-S 1.6 proposed, and the other functionals are single points at its structures. The barriers are unchecked, as we found no measured one for a metal's passage through a known opening. Against related measurements, mostly on supported sheets or bulk crystals, r²SCAN+rVV10 missed two of our marks. Taking a top under the free atom's energy plus 0.3 eV as passable, it gave 4 of 5 reported outcomes (3 of them inferred with DFT's help), but not the only one that was blocked, Au at bilayer silica. For K on graphene it gave a binding 46% (0.46 eV) stronger, and a height just over 7% lower, than those on graphite, against marks of 25% and 7%. It met our marks on 6 bond lengths in graphene's holes (1.2% off on average; 4 are EXAFS fits of N-doped carbon powders) and on adatoms' sites and magnetism (5 of 6 right, but not Co's site). The search can miss a lower path or minimum. A second one, with other random starts and twice the effort, moved 5 of 58 random cases' barriers by over 0.1 eV: one down by 0.4 eV (53%), and four up by 8 to 14%. Another learned potential led DFT to a barrier over 0.1 eV lower in 2 of 27 (by 4 to 5%), and to such a deeper minimum in 1 of 28 (by 7% of its binding). Cells about twice as large moved 10 barriers by 0.05 eV on average (1.5% of their mean, but 45% of the smallest), and their binding energies by up to 7%, though the cases that depend most on the k-mesh weren't among them. In 4 cases VASP, on the same structures, differed by up to 0.02 eV in the barrier (at most 8%) and up to 0.13 eV in the binding energy (29% of that one)."], "members": [{"member": "monolayer 1H-MoSe₂", "note": "In r²SCAN+rVV10 the cell's moment is 2 μB at the upper landing and 0 at the top, so the barrier assumes that the spin changes freely on the way.", "r²SCAN+rVV10": 4.37, "HSE06+rVV10": 3.8, "rev-vdW-DF2": 4.41, "RPBE": 4.55}, {"member": "monolayer 1H-MoS₂", "note": "In r²SCAN+rVV10 the cell's moment is 2 μB at the upper landing and 0 at the top, so the barrier assumes that the spin changes freely on the way.", "r²SCAN+rVV10": 5.94, "HSE06+rVV10": 5.3, "rev-vdW-DF2": 5.94, "RPBE": 5.97}, {"member": "monolayer 1H-MoTe₂", "note": "On the way from below the atom meets a trap, out of which it has to climb about 2.3 eV in r²SCAN+rVV10, more than the barrier from that side. In r²SCAN+rVV10 the cell's moment is 2 μB at the upper landing and 0 at the top, so the barrier assumes that the spin changes freely on the way.", "r²SCAN+rVV10": 2.45, "HSE06+rVV10": 2.73, "rev-vdW-DF2": 2.32, "RPBE": 1.78}, {"member": "monolayer 1H-TaS₂", "rev-vdW-DF2": 5.53, "r²SCAN+rVV10": 5.78, "RPBE": 5.4}, {"member": "monolayer 1H-WSe₂", "note": "In r²SCAN+rVV10 the cell's moment is 2 μB at the upper landing and 0 at the top, so the barrier assumes that the spin changes freely on the way.", "r²SCAN+rVV10": 4.96, "HSE06+rVV10": 4.6, "rev-vdW-DF2": 5.01, "RPBE": 5.23}, {"member": "monolayer 1H-WS₂", "note": "In r²SCAN+rVV10 the cell's moment is 2 μB at the upper landing and 0 at the top, so the barrier assumes that the spin changes freely on the way.", "r²SCAN+rVV10": 6.9, "HSE06+rVV10": 6.54, "rev-vdW-DF2": 6.79, "RPBE": 6.93}], "agreement": {"margin": 0.1, "all methods": {"on_each_member's_sign": {"agree": 6, "disagree": 0}, "on_each_pair's_order": {"agree": 15, "disagree": 0}}, "rev-vdW-DF2 against r²SCAN+rVV10": {"on_each_member's_sign": {"agree": 6, "disagree": 0}, "on_each_pair's_order": {"agree": 15, "disagree": 0}, "mean_difference": -0.0667, "mean_absolute_difference_as_percent_of_the_mean_size": 1.9, "mean_absolute_difference_in_changes_between_members_as_percent_of_their_mean_size": 7.6}, "RPBE against r²SCAN+rVV10": {"on_each_member's_sign": {"agree": 6, "disagree": 0}, "on_each_pair's_order": {"agree": 15, "disagree": 0}, "mean_difference": -0.09, "mean_absolute_difference_as_percent_of_the_mean_size": 5.1, "mean_absolute_difference_in_changes_between_members_as_percent_of_their_mean_size": 23.0}, "HSE06+rVV10 against r²SCAN+rVV10": {"on_each_member's_sign": {"agree": 5, "disagree": 0}, "on_each_pair's_order": {"agree": 10, "disagree": 0}, "mean_difference": -0.33, "mean_absolute_difference_as_percent_of_the_mean_size": 9.0, "mean_absolute_difference_in_changes_between_members_as_percent_of_their_mean_size": 19.6}}}, {"quantity": "the atom's binding energy in the deepest minimum that was found at the opening with the sheet's atoms in their places, from the free atom (positive where it binds), in eV", "methods_and_checks": ["Plane-wave PAW DFT in our DFT code, on a neutral, free-standing sheet. r²SCAN+rVV10 (in TaS₂ and NbS₂, rev-vdW-DF2) relaxed the minima and paths, which the learned potential PET-MAD-S 1.6 proposed, and the other functionals are single points at its structures. The barriers are unchecked, as we found no measured one for a metal's passage through a known opening. Against related measurements, mostly on supported sheets or bulk crystals, r²SCAN+rVV10 missed two of our marks. Taking a top under the free atom's energy plus 0.3 eV as passable, it gave 4 of 5 reported outcomes (3 of them inferred with DFT's help), but not the only one that was blocked, Au at bilayer silica. For K on graphene it gave a binding 46% (0.46 eV) stronger, and a height just over 7% lower, than those on graphite, against marks of 25% and 7%. It met our marks on 6 bond lengths in graphene's holes (1.2% off on average; 4 are EXAFS fits of N-doped carbon powders) and on adatoms' sites and magnetism (5 of 6 right, but not Co's site). The search can miss a lower path or minimum. A second one, with other random starts and twice the effort, moved 5 of 58 random cases' barriers by over 0.1 eV: one down by 0.4 eV (53%), and four up by 8 to 14%. Another learned potential led DFT to a barrier over 0.1 eV lower in 2 of 27 (by 4 to 5%), and to such a deeper minimum in 1 of 28 (by 7% of its binding). Cells about twice as large moved 10 barriers by 0.05 eV on average (1.5% of their mean, but 45% of the smallest), and their binding energies by up to 7%, though the cases that depend most on the k-mesh weren't among them. In 4 cases VASP, on the same structures, differed by up to 0.02 eV in the barrier (at most 8%) and up to 0.13 eV in the binding energy (29% of that one)."], "members": [{"member": "monolayer 1H-MoSe₂", "r²SCAN+rVV10": 1.45, "HSE06+rVV10": 1.45, "rev-vdW-DF2": 1.46, "RPBE": 0.67}, {"member": "monolayer 1H-MoS₂", "r²SCAN+rVV10": 1.37, "HSE06+rVV10": 1.32, "rev-vdW-DF2": 1.41, "RPBE": 0.62}, {"member": "monolayer 1H-MoTe₂", "r²SCAN+rVV10": 1.66, "HSE06+rVV10": 1.96, "rev-vdW-DF2": 1.56, "RPBE": 0.72}, {"member": "monolayer 1H-TaS₂", "rev-vdW-DF2": 3.91, "r²SCAN+rVV10": 3.78, "RPBE": 3.1}, {"member": "monolayer 1H-WSe₂", "r²SCAN+rVV10": 1.15, "HSE06+rVV10": 1.16, "rev-vdW-DF2": 1.16, "RPBE": 0.39}, {"member": "monolayer 1H-WS₂", "r²SCAN+rVV10": 1.06, "HSE06+rVV10": 1.03, "rev-vdW-DF2": 1.1, "RPBE": 0.33}], "agreement": {"margin": 0.1, "all methods": {"on_each_member's_sign": {"agree": 6, "disagree": 0}, "on_each_pair's_order": {"agree": 11, "disagree": 0, "too_close_to_tell": 4}}, "rev-vdW-DF2 against r²SCAN+rVV10": {"on_each_member's_sign": {"agree": 6, "disagree": 0}, "on_each_pair's_order": {"agree": 12, "disagree": 0, "too_close_to_tell": 3}, "mean_difference": 0.0217, "mean_absolute_difference_as_percent_of_the_mean_size": 3.2, "mean_absolute_difference_in_changes_between_members_as_percent_of_their_mean_size": 8.3}, "RPBE against r²SCAN+rVV10": {"on_each_member's_sign": {"agree": 6, "disagree": 0}, "on_each_pair's_order": {"agree": 11, "disagree": 0, "too_close_to_tell": 4}, "mean_difference": -0.773, "mean_absolute_difference_as_percent_of_the_mean_size": 44.3, "mean_absolute_difference_in_changes_between_members_as_percent_of_their_mean_size": 9.6}, "HSE06+rVV10 against r²SCAN+rVV10": {"on_each_member's_sign": {"agree": 5, "disagree": 0}, "on_each_pair's_order": {"agree": 8, "disagree": 0, "too_close_to_tell": 2}, "mean_difference": 0.046, "mean_absolute_difference_as_percent_of_the_mean_size": 5.8, "mean_absolute_difference_in_changes_between_members_as_percent_of_their_mean_size": 49.3}}}]}